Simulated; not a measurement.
{"formula": "C12H19BO3", "space_group": "P-1", "property": "band gap", "method": {"name": "HSE06, without phonons or spin–orbit coupling, but for the values that name the coupling", "program": "dft", "known_error": "In our tests on crystals of molecules or rare-gas atoms, HSE06's gap was 2 to 4.6 eV narrower than our G₀W₀'s and 3.8 narrower than one measured band gap, though 0.3 above one edge of absorption."}, "notes": ["Coordinates of k are in the reciprocal axes of the conventional cell."], "values": {"band_gap_eV": 4.79, "gap_type": "indirect", "valence_top_at": "zone-boundary point k = (0, 0, 0.5)", "conduction_bottom_at": "zone-boundary point k = (0.5, 0.5, 0)", "least_direct_gap_eV": 4.87, "least_direct_gap_at": "zone-boundary point k = (0, 0, 0.5)", "band_gap_with_spin_orbit_eV": 4.79}, "structure": {"cell": {"a": 4.989, "b": 9.796, "c": 12.622, "alpha": 76.7, "beta": 83, "gamma": 73.85}, "sites": [["C", "2i", -0.0223, 0.1674, 0.4038], ["C", "2i", 0.0444, 0.3076, 0.3411], ["C", "2i", 0.0706, 0.479, 0.8198], ["C", "2i", 0.1417, 0.6166, 0.7533], ["C", "2i", 0.2093, 0.2654, 0.9771], ["C", "2i", 0.2275, 0.9982, 0.128], ["C", "2i", 0.2445, 0.8709, 0.2063], ["C", "2i", 0.2663, 0.4053, 0.9115], ["C", "2i", 0.3905, 0.0903, 0.1354], ["C", "2i", 0.4163, 0.0744, 0.7031], ["C", "2i", 0.4325, 0.9467, 0.779], ["C", "2i", 0.4224, 0.8304, 0.292], ["H", "2i", 0.0194, 0.0872, 0.3523], ["H", "2i", -0.0087, 0.2816, 0.0104], ["H", "2i", 0.0213, 0.3824, 0.3958], ["H", "2i", 0.0811, 0.4041, 0.766], ["H", "2i", 0.1467, 0.4933, 0.1469], ["H", "2i", 0.1256, 0.6915, 0.8079], ["H", "2i", 0.0854, 0.0262, 0.0635], ["H", "2i", 0.1048, 0.118, 0.4742], ["H", "2i", 0.1145, 0.801, 0.2004], ["H", "2i", 0.2425, 0.8136, 0.5664], ["H", "2i", 0.1633, 0.3436, 0.5827], ["H", "2i", 0.2531, 0.183, 0.927], ["H", "2i", 0.2637, 0.2847, 0.3101], ["H", "2i", 0.2506, 0.4791, 0.9666], ["H", "2i", 0.2698, 0.5317, 0.4534], ["H", "2i", 0.2764, 0.0999, 0.6377], ["H", "2i", 0.3612, 0.5902, 0.7219], ["H", "2i", 0.31, 0.8733, 0.7741], ["H", "2i", 0.4831, 0.3814, 0.8777], ["B", "2i", 0.4393, 0.6889, 0.3797], ["O", "2i", 0.2241, 0.6233, 0.3991], ["O", "2i", 0.3328, 0.376, 0.558], ["O", "2i", 0.3926, 0.2169, 0.0649]], "relaxed_in": "r²SCAN+rVV10", "starting_structure": "a measured one from the Crystallography Open Database"}, "ground_state": {"method": "r²SCAN+rVV10", "program": "dft", "energy_above_hull_meV_per_atom": 122, "band_gap_eV": 4.02, "magnetic_order": "none"}, "notes_on_the_results": {"notes": ["Spin–orbit coupling doesn't change the gap in r²SCAN on this structure, and so is taken not to change HSE06's.", "The remaining notes are on the crystal's structure and ground state.", "Its volume ends 9% smaller than in the measured structure from which it began. The calculation leaves out thermal and zero-point expansion."]}, "run_times": {"this_property": ["HSE06 single point with band energies (70 atoms, 12 k-points, bands at 6 k-points): 26 s on 32 vCPUs (AMD EPYC).", "r²SCAN single point, 2 runs (70 atoms): 6 s (20 k-points) and 20 s (80 k-points) on 16 vCPUs (AMD EPYC).", "r²SCAN single point with band energies, 2 runs (70 atoms, 20 k-points): 20 s (bands at 81 k-points) and 20 s (bands at 60 k-points) on 16 vCPUs (AMD EPYC).", "r²SCAN+SOC single point with band energies (70 atoms, 20 k-points, with a search for the band edges over many further k-points): 28 s on 16 vCPUs (AMD EPYC).", "Together these used 39 vCPU-minutes.", "Of these, the runs added for a study of the band edges with spin–orbit coupling (methods run: r²SCAN, r²SCAN+SOC) used 25 vCPU-minutes.", "A calculation may also rest on runs that weren't added for it."]}}